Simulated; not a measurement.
{"material": "amorphous Ni₅₂Si₂₉Nb₁₉", "nominal_atomic_percent": {"Nb": 19.0, "Ni": 52.0, "Si": 29.0}, "how_its_cells_were_made": "The learned potential PET-MAD-S 1.6 cooled 6 melts of about 100 atoms (starting temperature 1900 to 2300 K) at 21 to 26 K/ps, with its pressure corrected to DFT's, to 45% of their starting temperature, and then to 300 K in a few ps. VASP, in r²SCAN at one k-point, without spin, then relaxed each glass's atoms and volume at 0 K. So fast a quench leaves more disorder than a real glass has, and the composition may really crystallise or unmix.", "cell": "Number 3 of 6. One cell's values scatter about the glass's.", "atoms_in_the_cell": {"Nb": 18, "Ni": 50, "Si": 28}, "structure": {"method": "A learned potential's quench, relaxed in r²SCAN by VASP.", "cubic_cell_side_angstrom": 10.589, "positions_angstrom": {"Nb": [[0.98, 6.86, 7.35], [1.61, 6.18, 2.45], [1.63, 8.59, 0.22], [10.29, 6.45, 0.0], [6.99, 1.43, 6.47], [4.33, 9.88, 4.67], [4.08, 4.31, 9.71], [0.36, 0.23, 1.73], [2.39, 2.28, 8.4], [1.96, 2.73, 5.58], [4.46, 6.65, 3.2], [5.44, 0.18, 2.05], [3.0, 1.43, 0.34], [7.03, 9.07, 6.47], [8.54, 7.99, 4.22], [5.54, 4.11, 3.65], [5.19, 1.7, 9.03], [8.42, 3.84, 4.16]], "Ni": [[9.13, 5.47, 8.26], [2.86, 7.36, 4.94], [5.02, 9.98, 10.28], [1.58, 2.76, 2.37], [6.01, 1.71, 4.05], [3.75, 8.06, 9.57], [7.0, 1.13, 0.32], [9.42, 5.69, 5.47], [7.05, 10.35, 8.82], [6.23, 6.47, 7.34], [5.71, 5.21, 1.14], [3.01, 4.22, 3.82], [9.32, 10.58, 7.94], [1.7, 4.27, 0.35], [7.91, 7.74, 9.15], [10.32, 9.76, 3.98], [5.61, 6.34, 9.57], [10.27, 2.42, 8.41], [9.51, 9.27, 0.09], [3.32, 8.51, 7.12], [2.73, 0.3, 6.55], [6.61, 4.28, 8.41], [7.86, 2.16, 8.75], [5.17, 2.69, 1.3], [6.25, 8.39, 2.84], [1.83, 0.56, 4.19], [9.41, 2.29, 1.69], [1.21, 9.46, 7.78], [4.5, 1.77, 6.01], [0.35, 4.28, 4.01], [9.52, 6.11, 2.88], [6.39, 3.92, 5.96], [9.96, 8.66, 6.31], [8.52, 1.2, 3.79], [3.85, 8.62, 1.73], [0.76, 0.3, 9.65], [9.69, 2.1, 5.88], [9.33, 3.84, 10.21], [2.52, 4.71, 7.45], [8.36, 9.8, 2.3], [1.8, 8.72, 3.11], [0.21, 4.19, 6.68], [4.94, 10.36, 7.45], [7.99, 7.4, 1.18], [2.1, 6.22, 9.5], [3.56, 6.38, 0.76], [6.75, 6.3, 5.05], [8.02, 4.47, 1.57], [4.24, 5.37, 5.67], [0.42, 7.23, 4.57]], "Si": [[7.12, 6.1, 2.85], [10.06, 8.44, 8.71], [7.24, 9.4, 0.33], [10.37, 4.33, 1.73], [10.3, 8.21, 2.08], [3.74, 1.91, 3.62], [7.23, 2.37, 2.26], [4.96, 7.58, 5.78], [1.8, 5.42, 5.31], [6.92, 10.18, 4.19], [0.01, 1.93, 3.8], [0.56, 2.36, 0.06], [3.57, 4.26, 1.69], [5.71, 8.46, 8.58], [8.98, 10.53, 5.63], [9.16, 0.92, 10.15], [8.44, 7.04, 6.85], [0.61, 0.9, 7.04], [6.78, 3.39, 10.45], [3.06, 10.25, 8.93], [2.87, 10.5, 2.32], [8.47, 3.71, 7.0], [0.65, 4.54, 8.88], [3.87, 6.43, 7.92], [4.54, 3.65, 7.22], [1.56, 9.14, 5.47], [7.72, 5.65, 10.1], [5.55, 7.61, 0.78]]}}, "density": {"method": "The volume that VASP's r²SCAN gave after the learned potential's quench.", "known_error": "Against 31 measured amorphous metals it was 3% high on average, and its root-mean-square error in a change was 9%.", "g_per_cm3": 7.54}, "resistivity": {"method": "Calculated by the Kubo–Greenwood formula, in r²SCAN without spin, by our plane-wave PAW DFT code, at 500 eV on a shifted 3×3×3 mesh. The formula's delta function is broadened to a half-width of 0.1 eV at 1/e of its height. The conductivity is averaged over the axes. The structure is VASP's relaxed one, with no thermal motion, so the temperature enters only by the Fermi function. Spin–orbit coupling, localisation beyond the cell, and a real sample's impurities, voids and surfaces are left out.", "known_error": "It narrowly missed our bar on 93 measured amorphous metals with under 40% of Mn, Fe and Co. It was about 10% low on average, and the root-mean-square error of the logarithm was 26% (32% among films), against 53% for one constant. By a split made afterwards, the 71 that are based on transition metals give 21% against 28%, with 83% of clearly different pairs in the right order, where our bar is 85%. All ten that measure over 300 µΩ cm came out at 0.4 to 0.7 of that. Only one of the 93 held nitrogen, and none was a boride or phosphide of an early transition metal.", "cautions": ["Some of these results are doubtful; see the notes after them."], "at_300_k_microohm_cm": 214.0, "at_other_broadenings_microohm_cm": {"0.05 eV": 245.0, "0.2 eV": 200.0, "0.4 eV": 181.0}, "notes_on_the_results": {"cautions": ["In this cell, the program found no broadening at which the conductivity is level at 300 K.", "The ten checked alloys that were calculated at over 200 µΩ cm came out at 0.5 to 1.4 of their measured values, and mostly too low."]}}, "density_of_states": {"method": "Our sums over the same levels, in r²SCAN without spin, by our plane-wave PAW DFT code, each broadened by exp(−x²/s²) with s = 0.15 eV, and counting both spins.", "known_error": "It wasn't checked against measurements. A measured Sommerfeld coefficient is larger than the bare one, by the electrons' coupling to vibrations and spins.", "at_the_fermi_level_per_ev_and_atom": 0.53}, "run_times": ["r²SCAN ground state and Kubo–Greenwood sums in our DFT code (96 atoms): 180 s on 16 vCPUs (AMD EPYC)."]}